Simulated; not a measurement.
{"series": "α-In₂Se₃-type In₂S₃ (fourfold side up) on α-In₂Se₃-type In₂S₃ (fourfold side down), antiparallel", "what_changes": "the vertical pressure", "about": "These values are gathered from the members' own records, and the series may have further members that aren't given here. A pair of members is compared in the methods that have both. The methods disagree on it if two put it in opposite orders, each by more than any stated margin, and it's otherwise too close to tell if one is within that margin. Signs are counted likewise. A percentage is null where the mean size is within the margin. Agreement between methods doesn't show that they're right.", "quantities": [{"quantity": "the size of the change in the potential's step between the two hollow stackings, in mV", "methods_and_checks": ["Plane-wave PAW DFT in VASP, for free-standing layers with static nuclei, each in its method's own structure. Any values in HSE06 or the RPA are instead single points on the r²SCAN+rVV10 structures. Each layer's type of structure is assumed, and it may never have been made in that form. r²SCAN+rVV10's steps are 10% off measured ones in bilayers and 20% in thicker stacks, for BN and dichalcogenides. It puts MoS₂'s above those of WS₂, MoSe₂ and WSe₂, where the one study of all four puts it lowest. Barriers, binding energies and gaps weren't checked against measurements, and the one wall's width that was is 51% too large. "], "members": [{"member": "0 GPa", "note": "Its own record lists a doubt.", "r²SCAN+rVV10": 7.3, "LDA": 35.2, "HSE06-D3(BJ)": 19.5}, {"member": "1 GPa", "note": "Its own record lists a doubt.", "r²SCAN+rVV10": 1.2, "LDA": 48.8, "HSE06-D3(BJ)": 17.8}, {"member": "2 GPa", "note": "Its own record lists a doubt.", "r²SCAN+rVV10": 4.1, "LDA": 61.2, "HSE06-D3(BJ)": 16.4}, {"member": "4 GPa", "note": "Its own record lists a doubt.", "r²SCAN+rVV10": 11.7, "LDA": 76.1, "HSE06-D3(BJ)": 14.3}, {"member": "8 GPa", "note": "Its own record lists a doubt.", "r²SCAN+rVV10": 16.1, "LDA": 90.3, "HSE06-D3(BJ)": 18.2}], "agreement": {"all methods": {"on_each_member's_sign": {"agree": 5, "disagree": 0}, "on_each_pair's_order": {"agree": 2, "disagree": 7}}, "LDA against r²SCAN+rVV10": {"on_each_member's_sign": {"agree": 5, "disagree": 0}, "on_each_pair's_order": {"disagree": 2}, "mean_difference": 54.2, "mean_absolute_difference_as_percent_of_the_mean_size": 671.3, "mean_absolute_difference_in_changes_between_members_as_percent_of_their_mean_size": 292.5}, "HSE06-D3(BJ) against r²SCAN+rVV10": {"on_each_member's_sign": {"agree": 5, "disagree": 0}, "on_each_pair's_order": {"agree": 4, "disagree": 5}, "mean_difference": 9.16, "mean_absolute_difference_as_percent_of_the_mean_size": 113.4, "mean_absolute_difference_in_changes_between_members_as_percent_of_their_mean_size": 103.5}}}, {"quantity": "the barrier to sliding out of the lower hollow, in meV per cell"}, {"quantity": "the spacing in the lower hollow, in Å", "methods_and_checks": ["Plane-wave PAW DFT in VASP, for free-standing layers with static nuclei, each in its method's own structure. Any values in HSE06 or the RPA are instead single points on the r²SCAN+rVV10 structures. Each layer's type of structure is assumed, and it may never have been made in that form. r²SCAN+rVV10's steps are 10% off measured ones in bilayers and 20% in thicker stacks, for BN and dichalcogenides. It puts MoS₂'s above those of WS₂, MoSe₂ and WSe₂, where the one study of all four puts it lowest. Barriers, binding energies and gaps weren't checked against measurements, and the one wall's width that was is 51% too large. "], "members": [{"member": "0 GPa", "note": "Its own record lists a doubt.", "r²SCAN+rVV10": 2.986, "LDA": 2.765}, {"member": "1 GPa", "note": "Its own record lists a doubt.", "r²SCAN+rVV10": 2.827, "LDA": 2.625}, {"member": "2 GPa", "note": "Its own record lists a doubt.", "r²SCAN+rVV10": 2.718, "LDA": 2.519}, {"member": "4 GPa", "note": "Its own record lists a doubt.", "r²SCAN+rVV10": 2.559, "LDA": 2.386}, {"member": "8 GPa", "note": "Its own record lists a doubt.", "r²SCAN+rVV10": 2.353, "LDA": 2.203}], "agreement": {"margin": 0.005, "all methods": {"on_each_member's_sign": {"agree": 5, "disagree": 0}, "on_each_pair's_order": {"agree": 10, "disagree": 0}}, "LDA against r²SCAN+rVV10": {"on_each_member's_sign": {"agree": 5, "disagree": 0}, "on_each_pair's_order": {"agree": 10, "disagree": 0}, "mean_difference": -0.189, "mean_absolute_difference_as_percent_of_the_mean_size": 7.0, "mean_absolute_difference_in_changes_between_members_as_percent_of_their_mean_size": 11.1}}}, {"quantity": "the gap in the hollow that is lower in r²SCAN+rVV10, in eV", "methods_and_checks": ["Plane-wave PAW DFT in VASP, for free-standing layers with static nuclei, each in its method's own structure. Any values in HSE06 or the RPA are instead single points on the r²SCAN+rVV10 structures. Each layer's type of structure is assumed, and it may never have been made in that form. r²SCAN+rVV10's steps are 10% off measured ones in bilayers and 20% in thicker stacks, for BN and dichalcogenides. It puts MoS₂'s above those of WS₂, MoSe₂ and WSe₂, where the one study of all four puts it lowest. Barriers, binding energies and gaps weren't checked against measurements, and the one wall's width that was is 51% too large. "], "members": [{"member": "0 GPa", "note": "Its own record lists a doubt.", "r²SCAN+rVV10": 1.441, "LDA": 0.866, "HSE06": 1.932}, {"member": "1 GPa", "note": "Its own record lists a doubt.", "r²SCAN+rVV10": 1.338, "LDA": 0.764, "HSE06": 1.823}, {"member": "2 GPa", "note": "Its own record lists a doubt.", "r²SCAN+rVV10": 1.257, "LDA": 0.68, "HSE06": 1.735}, {"member": "4 GPa", "note": "Its own record lists a doubt.", "r²SCAN+rVV10": 1.12, "LDA": 0.559, "HSE06": 1.589}, {"member": "8 GPa", "note": "Its own record lists a doubt.", "r²SCAN+rVV10": 0.908, "LDA": 0.371, "HSE06": 1.362}]}, {"quantity": "a lone shear wall's width in the continuum model, in nm", "methods_and_checks": ["Plane-wave PAW DFT in VASP, for free-standing layers with static nuclei, each in its method's own structure. Any values in HSE06 or the RPA are instead single points on the r²SCAN+rVV10 structures. Each layer's type of structure is assumed, and it may never have been made in that form. r²SCAN+rVV10's steps are 10% off measured ones in bilayers and 20% in thicker stacks, for BN and dichalcogenides. It puts MoS₂'s above those of WS₂, MoSe₂ and WSe₂, where the one study of all four puts it lowest. Barriers, binding energies and gaps weren't checked against measurements, and the one wall's width that was is 51% too large. "], "members": [{"member": "0 GPa", "note": "Its own record lists a doubt.", "r²SCAN+rVV10": 3.57, "LDA": 3.24}, {"member": "1 GPa", "note": "Its own record lists a doubt.", "r²SCAN+rVV10": 2.9, "LDA": 2.63}], "agreement": {"margin": 0.05, "all methods": {"on_each_member's_sign": {"agree": 2, "disagree": 0}, "on_each_pair's_order": {"disagree": 0}}, "LDA against r²SCAN+rVV10": {"on_each_member's_sign": {"agree": 2, "disagree": 0}, "on_each_pair's_order": {"disagree": 0}, "mean_difference": -0.3, "mean_absolute_difference_as_percent_of_the_mean_size": 9.3, "mean_absolute_difference_in_changes_between_members_as_percent_of_their_mean_size": 9.0}}}]}